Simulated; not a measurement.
{"formula": "CeHO", "space_group": "R-3m", "property": "magnetic ground state among collinear orders", "method": {"name": "r²SCAN", "program": "dft", "known_error": "On compounds of Ce, Yb and the actinides in our tests, it told rightly whether a magnet has a net moment or is an antiferromagnet in 29 of 41, and gave moments to 30 of 43 that have no magnetic order. Its competing phases and elements may have used any of our builds. Put on one zero, their energies agreed within 0.13 meV per atom in nine of ten, but about one magnetic run in fifty ended in another state."}, "notes": ["The moments are spins alone, and a site's is that within a sphere whose radius is about 0.4 of its atom's shortest bond.", "r²SCAN leaves the 4f electron of trivalent Ce at the Fermi level, which can make an insulator a metal. A partly filled 4f shell has several states in r²SCAN, and a calculation can end in one that is up to 0.1 eV per atom above the lowest.", "Beside the open 4f shell of trivalent Ce, Eu or Yb, the gap in r²SCAN usually opens at the 4f levels, and was 4 to 8 times too narrow in our tests on five oxides.", "The moment on Ce is the spin alone, without the orbital moment, which opposes the spin and is usually larger."], "caution": "Some of these results are doubtful; see the notes after them.", "structure": {"cell": {"a": 3.966, "c": 19.704}, "sites": [["Ce", "6c", 0, 0, 0.2433], ["O", "6c", 0, 0, 0.1207], ["H", "6c", 0, 0, 0.37]], "relaxed_in": "r²SCAN", "starting_structure": "a calculated one, made by putting other elements into a structure from the Materials Project or the Crystallography Open Database and relaxing it with the learned potential PET-OMat"}, "values": {"magnetic_order": "antiferromagnetic", "kind_of_order_is_decided_in_this_method": false, "net_moment_μB_per_formula_unit": 0.0, "site_moments_μB": {"Ce": [0.89, -0.89]}, "list_of_orders": [{"order": "spins opposed in 1/3 of the Ce–Ce pairs at 3.78 Å, 2/3 at 4.25 Å and 2/3 at 5.48 Å", "energy_meV_per_magnetic_atom": -19.9}, {"order": "spins opposed in 2/3 of the Ce–Ce pairs at 3.78 Å, 1/3 at 4.25 Å and 1/3 at 5.48 Å", "energy_meV_per_magnetic_atom": -19.6}, {"order": "the ground state's order (spins opposed in 2/3 of the Ce–Ce pairs at 3.78 Å, 2/3 at 4.25 Å and none at 5.48 Å)", "energy_meV_per_magnetic_atom": -19.5}, {"order": "spins opposed in 1/3 of the Ce–Ce pairs at 3.78 Å, 1/3 at 4.25 Å and 2/3 at 5.48 Å", "energy_meV_per_magnetic_atom": -19.5}, {"order": "spins opposed in all of the Ce–Ce pairs at 3.78 Å, none at 4.25 Å and all at 5.48 Å", "energy_meV_per_magnetic_atom": -3.1}, {"order": "parallel spins", "energy_meV_per_magnetic_atom": 0}]}, "ground_state": {"method": "r²SCAN", "program": "dft", "energy_above_hull_meV_per_atom": 18}, "notes_on_the_results": {"notes": ["By their coarse meshes of k-points, the list's energies can be several meV off.", "The crystal lies 18 meV per atom above another structure of this formula, one built by analogy with a form of NdOH, in space group P4/nmm.", "The magnetic order is undecided, since the states that were compared may fill their orbitals differently. The values are for the one that ends lowest. Spins are opposed in 2/3 of the Ce–Ce pairs at 3.79 Å and in 2/3 at 3.97 Å. The spins form alternating (110) layers, 2.0 Å apart.", "This is the lowest state found from 12 collinear starts. The list's distances and energies, per Ce, are from rougher runs with fewer k-points, on the structure relaxed from parallel spins. With the two compared states relaxed and with the full k-points, this state lies 23 meV per Ce below parallel spins. The order that is lowest in the list has no final run to set against this one, so the pattern of the opposed spins is in doubt. The list leaves out further states, from −18.4 up.", "In our runs on such 4f spins, the parallel order and the best opposed one mostly lie within a few meV, so a difference this large probably comes from another filling of the 4f orbitals. So the order is in doubt.", "In its magnetic order, a distortion strains the crystal by up to 0.9% and shifts atoms by up to 0.02 Å, which is averaged out in the structure that is given."]}}